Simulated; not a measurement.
{"series": "Guests making the same hops into vacancies of amorphous ZrB₂, in which only the guest changes", "guest": "V", "host": "amorphous ZrB₂", "what": "One V atom on a site of Zr, hopping into a vacancy of that site's element beside it. A real glass needn't diffuse by vacancies, which can close up, above all when it's warm.", "method": "Plane-wave PAW DFT in our DFT code, in neutral cells at the host's own lattice, with a Gaussian smearing of 0.1 eV and no vibrational terms. r²SCAN relaxed the atoms to about 0.025 eV/Å, and ran climbing-image elastic bands to 0.06, at the one k-point (¼, ¼, ¼) and without the program's default test that a top has only one unstable direction. Its energies are single points with a search for lower electronic states, on a shifted 2×2×2 mesh, with a smooth cutoff centred on 510 eV, and are extrapolated to no smearing. PBEsol and RPBE have the same structures, scaled to the host's volume in that functional, with no relaxation or search of their own, so a very low barrier can come out negative. They start from r²SCAN's state, or for a foreign guest from V to Ni afresh, with a moment on it.", "search": "The learned potential PET-MAD-S 1.6 tried 24 random vacancies, each with up to three of its nearest like atoms. 23 stayed open at both ends of a hop with a barrier, and each took its easiest such hop. r²SCAN ran 12 of them for the host's own atom, and these are among those that it confirmed. So they aren't a fair sample of all its sites, and probably favour that atom over a guest. A guest starts from that atom's band. The potential also relaxed three bowed paths for it, and r²SCAN ran the lowest that went another way, if that was about as low. Other neighbours' hops, and the vacancy's way back round the guest, weren't tried.", "definitions": "The substitution energy is that of exchanging a host atom for the guest, with both elements as reservoirs. It and the binding count from any lower state to which the host relaxed once its atom was put back (host_settled_by_eV). A vacancy's formation energy is against its own element too. The binding is positive where the guest makes the vacancy cheaper to form. The barrier is the path's top over its start. The activation over the host's own atom is the guest's barrier, less that atom's on the same hop and less the binding. An element's reference is its crystal, relaxed in each functional: body-centred cubic V; hexagonal close-packed Zr. A rate is (kT/h) exp(−barrier/kT), with that prefactor assumed, for a guest that is already at the start. It ignores the hop back, and so is no rate of diffusion. Neighbours lie within 0.45 Å of the sum of the two covalent radii. Charges and volumes are Bader's, and are null where the program warned of unstable basins at or beside the guest, and for Be, whose charges proved erratic. Moments are Hirshfeld's, and in a host that is otherwise no magnet a small one on the cell alone may be an artefact. atoms_near lists those within 3.6 Å of the guest, by their x, y and z from it in Å. band is at the one k-point, and gives each image's distance of the guest from its start in Å, and its energy in eV. Of the other bands, an unfinished one was usually stopped as too high, so its top is no saddle, and one to no well ends under 0.05 eV below its top. band's_warnings are the program's own codes. estimated_change_at_a_relaxed_volume_eV comes from the pressures and the bulk modulus, and isn't included in any value.", "lab_check": "This sort of host hasn't been checked. In metallic glasses, changes between guests in the main method's mean activation over the host's own atom missed those in measured activation energies of diffusion by 105% of their size.", "known_errors": "Sites differ, and one guest's barriers in one host scatter by a median 60% of their mean. A missed path leaves a barrier too high. Twice as many bowed paths from another seed moved 48 barriers by a mean of 0.000 eV (0.0% of their mean size). Going from the one k-point to the mesh moved 1309 barriers of voids and vacancies by a mean of 0.05 eV (5% of their mean size), and a 3×3×3 mesh then moved 16 voids' barriers by a mean of 0.02 eV (1% of their mean size). VASP's r²SCAN, on the same structures, differed from 23 barriers by a mean of 0.005 eV (0.5% of their mean size). The test of a top's order left 13 voids' barriers unchanged, 12 of them in metallic glasses. Three more, in trial cells of nitrides, gave no comparison, as the repeat found a lower start. No larger cell was tried.", "the_host": {"cells": "3 periodic cells with no surface, chosen from four or five for a low energy and no strong Bragg peak, though so small a cell can be partly ordered or demixed. Learned potentials quenched them from the melt (NEP89, under 1 GPa, at about 9 and 40 K/ps). The learned PET-MAD-S 1.6 annealed each briefly and kept whichever of 600 or more local disturbances, swaps of unlike atoms among them, lowered it, and r²SCAN relaxed it to about zero stress. Such a glass can still settle further, and a deposited film can be more porous, less pure or crystalline.", "atoms_in_a_cell": {"B": 80, "Zr": 40}, "in_r²SCAN_without_spin": {"density_g_cm3": 5.58, "one_cell's_rough_bulk_modulus_GPa": 190, "states_at_the_Fermi_level_per_eV_and_atom": 0.25, "mean_Bader_charges_e": {"B": -0.79, "Zr": 1.57}}}, "over_the_hops": {"on_Zr_sites": {"substitution_energy_eV": {"count": 4, "mean": {"r²SCAN": 0.88, "PBEsol": 0.91, "RPBE": 0.79}, "r²SCAN's_range": [-0.13, 1.61], "r²SCAN's_standard_error": 0.42, "methods'_agreement_beyond_0.05_eV": {"on_each_member's_sign": {"agree": 4, "disagree": 0}, "on_each_pair's_order": {"agree": 6, "disagree": 0}}}, "binding_to_the_vacancy_eV": {"count": 4, "mean": {"r²SCAN": -0.09, "PBEsol": -0.11, "RPBE": -0.11}, "r²SCAN's_range": [-0.27, 0.1], "r²SCAN's_standard_error": 0.08, "methods'_agreement_beyond_0.05_eV": {"on_each_member's_sign": {"agree": 2, "disagree": 0, "too_close_to_tell": 2}, "on_each_pair's_order": {"agree": 5, "disagree": 0, "too_close_to_tell": 1}}}, "barrier_eV": {"count": 4, "mean": {"r²SCAN": 1.4, "PBEsol": 1.77, "RPBE": 1.55}, "r²SCAN's_range": [0.98, 1.99], "r²SCAN's_standard_error": 0.23, "methods'_agreement_beyond_0.05_eV": {"on_each_member's_sign": {"agree": 4, "disagree": 0}, "on_each_pair's_order": {"agree": 5, "disagree": 1}}}, "activation_over_the_host's_own_atom_eV": {"count": 4, "mean": {"r²SCAN": 0.2, "PBEsol": 0.48, "RPBE": 0.32}, "r²SCAN's_range": [-0.6, 1.41], "r²SCAN's_standard_error": 0.43, "methods'_agreement_beyond_0.05_eV": {"on_each_member's_sign": {"agree": 3, "disagree": 1}, "on_each_pair's_order": {"agree": 6, "disagree": 0}}}}}, "hops": [{"hop": 1, "cell": 1, "between_sites_of": "Zr", "barrier_eV": {"r²SCAN": 1.07, "PBEsol": 1.36, "RPBE": 1.16}, "end_over_start_eV": {"r²SCAN": -1.16, "PBEsol": -1.15, "RPBE": -1.15}, "substitution_energy_eV": {"r²SCAN": 1.52, "PBEsol": 1.57, "RPBE": 1.37}, "binding_to_the_vacancy_eV": {"r²SCAN": 0.1, "PBEsol": 0.01, "RPBE": 0.01}, "activation_over_the_host's_own_atom_eV": {"r²SCAN": -0.12, "PBEsol": 0.14, "RPBE": 0.03}, "barrier_of_the_host's_own_atom_eV": {"r²SCAN": 1.09, "PBEsol": 1.2, "RPBE": 1.11}, "vacancy's_formation_energy_with_no_guest_eV": {"r²SCAN": 4.15, "PBEsol": 4.43, "RPBE": 3.87}, "log10_of_the_hop's_rate_per_s": {"100 °C": {"r²SCAN": -1.6, "PBEsol": -5.4, "RPBE": -2.7, "spread": 3.8}, "400 °C": {"r²SCAN": 5.1, "PBEsol": 3.0, "RPBE": 4.5, "spread": 2.1}}, "in_r²SCAN": {"with_no_vacancy": {"distance_from_the_site_Å": 0.4, "neighbours": {"B": {"count": 8, "shortest_Å": 2.22, "mean_Å": 2.46}, "Zr": {"count": 7, "shortest_Å": 2.8, "mean_Å": 3.21}}, "charge_e": 0.99, "volume_Å³": 12.0, "moment_μB": 0.8, "cell's_moment_μB": 0.7, "moment's_size_in_each_method_μB": {"r²SCAN": 0.8, "PBEsol": 0.0, "RPBE": 0.0}}, "at_the_start": {"neighbours": {"B": {"count": 8, "shortest_Å": 2.21, "mean_Å": 2.46}, "Zr": {"count": 6, "shortest_Å": 2.94, "mean_Å": 3.27}}, "charge_e": 1.06, "volume_Å³": 12.5, "moment_μB": 1.6, "cell's_moment_μB": 1.5, "moment's_size_in_each_method_μB": {"r²SCAN": 1.6, "PBEsol": 0.0, "RPBE": 0.8}, "atoms_near": "B -1.12 -0.39 -1.87; B -0.44 -1.91 -1.25; B 1.78 0.78 -1.29; B 2.28 -0.70 -0.50; B 1.21 -2.04 -0.60; B -2.07 -1.25 -0.74; B -1.74 2.02 0.18; B 1.01 1.08 2.27; Zr 1.53 -1.45 2.04; B 0.05 -3.02 0.28; Zr 1.05 -0.81 -2.81; Zr 0.10 3.04 1.05; Zr 2.91 1.39 0.75; Zr -3.36 0.34 0.56; B 0.39 0.05 3.46; Zr -1.95 -2.52 1.66; B -2.17 2.17 1.87"}, "at_the_top": {"neighbours": {"B": {"count": 7, "shortest_Å": 2.03, "mean_Å": 2.5}, "Zr": {"count": 5, "shortest_Å": 2.92, "mean_Å": 3.31}}, "charge_e": 1.1, "volume_Å³": 13.4, "moment_μB": 1.8, "cell's_moment_μB": 1.9, "moment's_size_in_each_method_μB": {"r²SCAN": 1.8, "PBEsol": 1.2, "RPBE": 1.5}, "atoms_near": "B -0.73 -1.37 -1.32; B -1.47 1.38 0.97; B 2.23 -0.15 -0.68; B -1.69 -2.08 -0.12; B -2.33 1.26 -0.40; B -0.96 2.51 -0.22; B -0.03 -2.76 -0.51; Zr 0.51 2.27 1.76; B -0.82 -0.69 -2.89; Zr 1.48 -1.74 -2.20; B 2.73 -1.63 0.12; B 2.75 1.40 -0.81; Zr -2.98 -0.50 1.23; B 1.41 0.29 2.95; B 2.40 0.58 -2.27; B 1.67 -2.97 0.00; B 0.67 3.34 -0.37; B -1.83 1.36 2.60"}, "moving_most_across_the_top": "the guest", "at_the_end": {"neighbours": {"B": {"count": 11, "shortest_Å": 2.17, "mean_Å": 2.46}, "Zr": {"count": 6, "shortest_Å": 3.06, "mean_Å": 3.23}}, "charge_e": 1.19, "volume_Å³": 10.3, "moment_μB": 0.0}, "jump_Å": 2.79, "neighbours_left_behind": 9, "other_atoms_that_moved_over_1_Å": [], "band": [[0.0, 0.0], [0.5, 0.46], [1.2, 1.11], [1.7, 0.75], [2.2, -0.19], [2.7, -1.02], [2.8, -1.14]], "moved_with_spin": true, "rise_in_the_cell's_pressure_from_start_to_top_GPa": 0.55, "estimated_change_at_a_relaxed_volume_eV": {"barrier": 0.02}}}, {"hop": 2, "cell": 1, "between_sites_of": "Zr", "barrier_eV": {"r²SCAN": 0.98, "PBEsol": 1.44, "RPBE": 1.22}, "end_over_start_eV": {"r²SCAN": 0.27, "PBEsol": 0.52, "RPBE": 0.44}, "substitution_energy_eV": {"r²SCAN": 1.61, "PBEsol": 1.65, "RPBE": 1.45}, "binding_to_the_vacancy_eV": {"r²SCAN": -0.11, "PBEsol": -0.16, "RPBE": -0.12}, "activation_over_the_host's_own_atom_eV": {"r²SCAN": -0.6, "PBEsol": -0.35, "RPBE": -0.37}, "barrier_of_the_host's_own_atom_eV": {"r²SCAN": 1.7, "PBEsol": 1.94, "RPBE": 1.72}, "vacancy's_formation_energy_with_no_guest_eV": {"r²SCAN": 3.8, "PBEsol": 4.2, "RPBE": 3.57}, "log10_of_the_hop's_rate_per_s": {"100 °C": {"r²SCAN": -0.4, "PBEsol": -6.6, "RPBE": -3.6, "spread": 6.2}, "400 °C": {"r²SCAN": 5.8, "PBEsol": 2.4, "RPBE": 4.0, "spread": 3.4}}, "in_r²SCAN": {"with_no_vacancy": {"distance_from_the_site_Å": 0.2, "neighbours": {"B": {"count": 8, "shortest_Å": 2.34, "mean_Å": 2.44}, "Zr": {"count": 7, "shortest_Å": 2.95, "mean_Å": 3.25}}, "charge_e": 1.09, "volume_Å³": 11.7, "moment_μB": 0.3, "cell's_moment_μB": 0.2, "moment's_size_in_each_method_μB": {"r²SCAN": 0.3, "PBEsol": 0.0, "RPBE": 0.0}}, "at_the_start": {"neighbours": {"B": {"count": 8, "shortest_Å": 2.32, "mean_Å": 2.45}, "Zr": {"count": 6, "shortest_Å": 2.9, "mean_Å": 3.22}}, "charge_e": 1.05, "volume_Å³": 12.1, "moment_μB": 0.6, "cell's_moment_μB": 0.4, "moment's_size_in_each_method_μB": {"r²SCAN": 0.6, "PBEsol": 0.0, "RPBE": 0.0}, "atoms_near": "B -2.18 -0.40 -0.69; B 0.91 -1.52 1.56; B -2.14 0.72 0.77; B -1.19 0.32 2.08; B -1.23 0.10 -2.14; B 0.73 -2.37 0.11; B 0.50 -0.23 2.49; B 1.80 1.62 0.88; B -0.31 1.68 -2.31; Zr -1.74 -1.99 1.18; B 1.25 1.48 2.38; Zr -0.85 -2.40 -1.78; Zr -0.67 2.85 1.16; Zr 1.98 2.22 -1.30; B 2.66 -1.96 -0.63; Zr 1.10 -0.21 -3.21; B -0.21 1.25 3.18; Zr -2.53 2.07 -1.28; B -0.19 3.26 -1.44"}, "at_the_top": {"neighbours": {"B": {"count": 6, "shortest_Å": 2.06, "mean_Å": 2.28}, "Zr": {"count": 3, "shortest_Å": 3.13, "mean_Å": 3.29}}, "charge_e": 1.08, "volume_Å³": 14.0, "moment_μB": 1.8, "cell's_moment_μB": 1.9, "moment's_size_in_each_method_μB": {"r²SCAN": 1.8, "PBEsol": 1.2, "RPBE": 1.5}, "atoms_near": "B -0.88 -1.53 1.05; B -0.58 1.39 1.65; B -0.03 2.21 0.37; B -1.35 -0.13 1.85; B 0.79 -1.72 -1.33; B -1.04 -2.24 -0.51; B 1.60 2.35 0.05; B 1.14 2.12 1.76; B 2.51 -1.69 -0.76; Zr 0.15 2.43 -1.96; Zr 2.09 0.03 -2.50; B -3.09 0.55 1.43; Zr 1.05 -3.30 0.45; B 0.41 -1.87 -2.95; B -1.36 -3.06 1.11; B -2.06 1.39 2.50"}, "moving_most_across_the_top": "the guest", "at_the_end": {"neighbours": {"B": {"count": 10, "shortest_Å": 2.23, "mean_Å": 2.52}, "Zr": {"count": 6, "shortest_Å": 3.2, "mean_Å": 3.44}}, "charge_e": 1.17, "volume_Å³": 12.2, "moment_μB": 1.7, "cell's_moment_μB": 1.6, "moment's_size_in_each_method_μB": {"r²SCAN": 1.7, "PBEsol": 0.8, "RPBE": 1.2}}, "jump_Å": 3.25, "neighbours_left_behind": 11, "other_atoms_that_moved_over_1_Å": [], "band": [[0.0, 0.0], [0.3, 0.23], [0.8, 0.68], [1.4, 0.92], [2.0, 1.03], [2.5, 0.87], [2.9, 0.47], [3.2, 0.29]], "moved_with_spin": true, "rise_in_the_cell's_pressure_from_start_to_top_GPa": 0.73, "estimated_change_at_a_relaxed_volume_eV": {"barrier": 0.02}}}, {"hop": 3, "cell": 2, "between_sites_of": "Zr", "barrier_eV": {"r²SCAN": 1.55, "PBEsol": 1.94, "RPBE": 1.66}, "end_over_start_eV": {"r²SCAN": 0.27, "PBEsol": 0.39, "RPBE": 0.39}, "substitution_energy_eV": {"r²SCAN": 0.53, "PBEsol": 0.48, "RPBE": 0.45}, "binding_to_the_vacancy_eV": {"r²SCAN": -0.09, "PBEsol": -0.05, "RPBE": -0.09}, "activation_over_the_host's_own_atom_eV": {"r²SCAN": 0.09, "PBEsol": 0.28, "RPBE": 0.17}, "barrier_of_the_host's_own_atom_eV": {"r²SCAN": 1.54, "PBEsol": 1.71, "RPBE": 1.58}, "vacancy's_formation_energy_with_no_guest_eV": {"r²SCAN": 5.12, "PBEsol": 5.4, "RPBE": 4.78}, "log10_of_the_hop's_rate_per_s": {"100 °C": {"r²SCAN": -8.0, "PBEsol": -13.3, "RPBE": -9.6, "spread": 5.3}, "400 °C": {"r²SCAN": 1.5, "PBEsol": -1.4, "RPBE": 0.7, "spread": 2.9}}, "in_r²SCAN": {"with_no_vacancy": {"distance_from_the_site_Å": 0.1, "neighbours": {"B": {"count": 10, "shortest_Å": 2.24, "mean_Å": 2.45}, "Zr": {"count": 5, "shortest_Å": 2.91, "mean_Å": 3.04}}, "charge_e": 1.07, "volume_Å³": 10.7, "moment_μB": 0.0}, "at_the_start": {"neighbours": {"B": {"count": 10, "shortest_Å": 2.19, "mean_Å": 2.42}, "Zr": {"count": 4, "shortest_Å": 2.89, "mean_Å": 3.01}}, "charge_e": 1.11, "volume_Å³": 10.6, "moment_μB": 0.0, "atoms_near": "B 1.22 0.61 -1.71; B 0.42 1.26 1.80; B 1.88 -0.90 -1.18; B 1.24 -0.17 2.05; B -2.10 -1.05 0.55; B -0.02 1.78 -1.67; B -0.84 2.28 -0.30; B -1.12 1.77 1.30; B -0.78 -2.14 1.07; B 0.16 -2.66 -0.34; Zr -2.55 0.60 -1.22; Zr 2.79 0.77 0.50; Zr -1.10 -0.40 2.75; Zr 0.00 -1.77 -2.71"}, "at_the_top": {"neighbours": {"B": {"count": 5, "shortest_Å": 2.04, "mean_Å": 2.26}, "Zr": {"count": 3, "shortest_Å": 2.96, "mean_Å": 3.06}}, "charge_e": 1.17, "volume_Å³": 12.4, "moment_μB": 1.1, "cell's_moment_μB": 1.2, "moment's_size_in_each_method_μB": {"r²SCAN": 1.1, "PBEsol": 0.2, "RPBE": 0.8}, "atoms_near": "B -1.00 -1.64 -0.68; B 1.18 0.47 -1.64; B 0.48 1.14 1.80; B -1.82 -1.09 0.80; B 0.30 1.87 -1.95; B -0.42 2.51 1.50; Zr 2.05 2.13 0.21; B 0.37 -2.82 -1.05; B -3.03 0.05 0.29; B 2.84 0.09 -1.10; Zr -0.82 -0.65 -2.93; Zr -1.93 0.78 2.32; B 2.11 0.68 2.28; B -1.53 -1.65 2.45"}, "moving_most_across_the_top": "the guest", "at_the_end": {"neighbours": {"B": {"count": 9, "shortest_Å": 2.33, "mean_Å": 2.54}, "Zr": {"count": 6, "shortest_Å": 3.19, "mean_Å": 3.44}}, "charge_e": 1.29, "volume_Å³": 11.3, "moment_μB": 1.6, "cell's_moment_μB": 1.6, "moment's_size_in_each_method_μB": {"r²SCAN": 1.6, "PBEsol": 0.0, "RPBE": 0.9}}, "jump_Å": 3.09, "neighbours_left_behind": 10, "other_atoms_that_moved_over_1_Å": [], "band": [[0.0, 0.0], [0.4, 0.27], [0.9, 1.03], [1.5, 1.52], [2.2, 0.83], [2.7, 0.33], [3.1, 0.24]], "moved_with_spin": true, "rise_in_the_cell's_pressure_from_start_to_top_GPa": 0.99, "estimated_change_at_a_relaxed_volume_eV": {"barrier": 0.06}}}, {"hop": 4, "cell": 3, "between_sites_of": "Zr", "doubts": ["Some of these results are doubtful; see the notes after them."], "barrier_eV": {"r²SCAN": 1.99, "PBEsol": 2.35, "RPBE": 2.15}, "end_over_start_eV": {"r²SCAN": 1.17, "PBEsol": 1.19, "RPBE": 1.14}, "substitution_energy_eV": {"r²SCAN": -0.13, "PBEsol": -0.07, "RPBE": -0.1}, "binding_to_the_vacancy_eV": {"r²SCAN": -0.27, "PBEsol": -0.24, "RPBE": -0.23}, "activation_over_the_host's_own_atom_eV": {"r²SCAN": 1.41, "PBEsol": 1.84, "RPBE": 1.46}, "barrier_of_the_host's_own_atom_eV": {"r²SCAN": 0.85, "PBEsol": 0.74, "RPBE": 0.92}, "vacancy's_formation_energy_with_no_guest_eV": {"r²SCAN": 3.72, "PBEsol": 4.1, "RPBE": 3.45}, "log10_of_the_hop's_rate_per_s": {"100 °C": {"r²SCAN": -14.0, "PBEsol": -18.8, "RPBE": -16.1, "spread": 4.8}, "400 °C": {"r²SCAN": -1.8, "PBEsol": -4.4, "RPBE": -2.9, "spread": 2.6}}, "in_r²SCAN": {"with_no_vacancy": {"distance_from_the_site_Å": 0.1, "neighbours": {"B": {"count": 9, "shortest_Å": 2.11, "mean_Å": 2.35}, "Zr": {"count": 7, "shortest_Å": 2.82, "mean_Å": 3.21}}, "charge_e": 1.06, "volume_Å³": 10.4, "moment_μB": 0.0}, "at_the_start": {"neighbours": {"B": {"count": 9, "shortest_Å": 2.11, "mean_Å": 2.36}, "Zr": {"count": 6, "shortest_Å": 2.81, "mean_Å": 3.21}}, "charge_e": 1.15, "volume_Å³": 10.7, "moment_μB": 0.4, "cell's_moment_μB": 0.5, "moment's_size_in_each_method_μB": {"r²SCAN": 0.4, "PBEsol": 0.0, "RPBE": 0.0}, "atoms_near": "B 0.16 0.40 2.06; B -1.30 1.02 1.42; B 0.24 -0.29 -2.24; B 0.92 -1.33 1.64; B 0.01 -2.24 0.57; B 1.56 0.65 -1.63; B -1.35 0.35 -1.94; B -2.49 -0.14 0.60; B 2.59 0.76 -0.35; Zr 1.94 -1.76 -1.00; Zr -1.18 -2.24 -1.50; Zr -1.45 -1.44 2.60; Zr -2.48 2.25 -0.46; Zr -0.03 2.34 -2.48; Zr 2.69 0.34 2.09"}, "at_the_top": {"neighbours": {"B": {"count": 4, "shortest_Å": 2.25, "mean_Å": 2.32}, "Zr": {"count": 5, "shortest_Å": 2.93, "mean_Å": 3.28}}, "charge_e": 1.11, "volume_Å³": 14.2, "moment_μB": 2.1, "cell's_moment_μB": 2.2, "moment's_size_in_each_method_μB": {"r²SCAN": 2.1, "PBEsol": 1.6, "RPBE": 1.9}, "atoms_near": "B -0.40 -1.29 1.80; B 1.07 -0.85 -1.81; B -1.91 -0.62 1.23; B 2.18 -0.79 -0.55; B -2.11 1.08 1.60; Zr -0.60 0.78 -2.76; B -0.31 -1.79 -2.32; B -1.93 -1.18 -2.12; B 3.12 0.35 0.35; B -1.78 2.55 0.58; Zr -3.04 0.68 -0.68; Zr 2.21 -1.28 1.91; B -1.66 2.58 -1.32; B 0.35 -2.99 1.57; B 0.74 2.80 -1.86; Zr 2.37 1.17 -2.21; B 0.14 -1.23 3.36"}, "moving_most_across_the_top": "the guest", "at_the_end": {"neighbours": {"B": {"count": 7, "shortest_Å": 2.18, "mean_Å": 2.38}, "Zr": {"count": 6, "shortest_Å": 3.08, "mean_Å": 3.31}}, "charge_e": 1.1, "volume_Å³": 13.2, "moment_μB": 1.4, "cell's_moment_μB": 1.3, "moment's_size_in_each_method_μB": {"r²SCAN": 1.4, "PBEsol": 0.0, "RPBE": 0.7}}, "jump_Å": 4.28, "neighbours_left_behind": 15, "other_atoms_that_moved_over_1_Å": [], "band": [[0.0, 0.0], [0.1, 0.19], [0.9, 1.55], [1.7, 2.07], [2.5, 1.73], [3.0, 1.8], [3.7, 1.6], [4.3, 1.25]], "moved_with_spin": true, "rise_in_the_cell's_pressure_from_start_to_top_GPa": -0.12, "estimated_change_at_a_relaxed_volume_eV": {"barrier": 0.0}}, "notes_on_the_results": {"doubts": ["At the end, the guest lies over 1 Å from its place in the hop of the host's own atom."]}}], "run_times": ["r²SCAN relaxations and elastic bands in our DFT code, for a hop into a vacancy, 4 runs (119 atoms): 21 to 36 s each on one H200.", "searches for lower electronic states, and single points in r²SCAN, PBEsol and RPBE, in our DFT code, 5 runs (119 to 120 atoms): 20 to 60 s each on one H200.", "a search for paths on the learned potential PET-MAD-S 1.6, 4 runs (119 atoms): 615 to 878 s each on 4 vCPUs (AMD EPYC).", "r²SCAN relaxations and elastic bands in our DFT code, for a hop into a vacancy, 4 runs (119 atoms): 51 to 71 s each on one H100.", "searches for lower electronic states, and single points in r²SCAN, PBEsol and RPBE, in our DFT code, 10 runs (119 to 120 atoms): 22 to 104 s each on one H100.", "r²SCAN relaxations in our DFT code, of a guest on the host's site, 4 runs (120 atoms): 215 to 489 s each on 8 vCPUs (AMD EPYC 9755).", "r²SCAN relaxation of an element's crystal in our DFT code, 2 runs (1 to 2 atoms): 10 to 12 s each on 8 vCPUs (AMD EPYC).", "PBEsol relaxation of an element's crystal in our DFT code, 2 runs (1 to 2 atoms): 8 s each on 8 vCPUs (AMD EPYC).", "RPBE relaxation of an element's crystal in our DFT code, 2 runs (1 to 2 atoms): 8 to 9 s each on 8 vCPUs (AMD EPYC)."]}